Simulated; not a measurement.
{"formula": "V6FeGe", "space_group": "Pm-3", "property": "electric field gradients and quadrupole couplings", "method": {"name": "r²SCAN", "program": "dft", "known_error": "In our tests on 74 crystals, none a known magnet or with a U, 83 quadrupole couplings lay typically 10% from the measured ones, but small ones can be far off, and in four salts with nearly degenerate d orbitals Fe's Mössbauer splittings were mostly 1.6 to 3 times too large."}, "notes": ["The gradients are for atoms at rest. Vzz is the tensor's principal value of largest size. A coupling is the size of eQVzz/h, for the isotope's tabulated quadrupole moment Q (Stone, IAEA, INDC(NDS)-0833, 2021).", "The gradients are those of the magnetic state, whose order, uneven filling of the orbitals or slight distortion can give a site a gradient or an asymmetry that the structure's symmetry forbids. Where it makes a site's atoms differ, the largest is given. An NQR line leaves out the hyperfine field of that order, which would split it.", "The remaining notes are on the crystal's structure and ground state.", "r²SCAN puts the magnetic metals Cr, Fe and Co too low in energy beside many of their compounds, so one that has been made can seem unstable, most of all where that element is among its competing phases.", "r²SCAN can give a metal moments that are too large, or that the real one lacks, and can choose the wrong order."], "values": {"sites": {"V": {"Vzz_1e21_V_per_m2": -3.81, "asymmetry": 0.51, "Vzz_axis": "along ⟨100⟩", "isotope": "51V", "quadrupole_coupling_size_MHz": 4.79, "highest_NQR_line_MHz": 0.999}, "Fe": {"Vzz_1e21_V_per_m2": 0.0}, "Ge": {"Vzz_1e21_V_per_m2": 0.0}}}, "structure": {"cell": {"a": 4.692}, "sites": [["V", "6f", 0.2427, 0, 0.5], ["Fe", "1a", 0, 0, 0], ["Ge", "1b", 0.5, 0.5, 0.5]], "relaxed_in": "r²SCAN", "starting_structure": "a calculated one from the Alexandria database"}, "ground_state": {"method": "r²SCAN", "program": "dft", "energy_above_hull_meV_per_atom": 23, "magnetic_order": "antiferromagnetic"}, "notes_on_the_results": {"notes": ["By Löwdin's projections, V's d orbitals hold 4.05 electrons, and dxy + dx²−y² − (dxz + dyz)/2 − dz² is +0.09, with z along the axis of Vzz. These counts move charge from anions to cations, so they compare only between sites with like neighbours, and to about 0.03 electron. A positive imbalance makes Vzz more positive, but uneven p orbitals, which aren't counted, often outweigh it."]}, "run_times": {"this_property": ["r²SCAN single point with electric field gradients, 2 runs (16 atoms, spin-polarised): 19 s (432 k-points) and 24 s (10×10×10 k-mesh) on 16 vCPUs (AMD EPYC).", "r²SCAN single point (16 atoms, 432 k-points, spin-polarised): 18 s on 16 vCPUs (AMD EPYC).", "Together these used 16 vCPU-minutes."]}}